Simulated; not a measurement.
{"formula": "Sc3Co3Zn8", "space_group": "Immm", "property": "relaxed structure and formation energy", "method": {"name": "r²SCAN", "program": "dft", "known_error": "On magnetic metals in our tests, it missed measured formation enthalpies by 0.08 eV per atom and volumes by 2% on average. Its competing phases and elements may have used any of our builds. Put on one zero, their energies agreed within 0.13 meV per atom in nine of ten, but about one magnetic run in fifty ended in another state."}, "notes": ["A learned potential took the relaxation's first steps, and DFT finished it. No distortion of lower symmetry was looked for, except any that an order of spins or orbitals brings, so the crystal may be unstable against one.", "The hull is built from a list of measured and predicted phases of these elements, in the same method. Most of those were relaxed by a learned potential and then loosely by DFT, which in a few left the potential's cell as it was.", "In our tests the cohesive energies of 22 transition metals missed by 0.4 eV per atom on average, and a compound carries its elements' errors in proportion.", "The states at the Fermi level are averaged over about 0.1 eV.", "A label such as Sc1 counts that element's sites, in the structure's order.", "The formation energy is relative to hcp Sc (ferromagnetic in r²SCAN, unlike the real metal; the moments lower that metal by about 40 meV per Sc atom), ferromagnetic fcc Co (lower in r²SCAN than its usual form) and hcp Zn.", "Our list of phases has no other structure of this formula, so none was compared.", "r²SCAN puts the magnetic metals Cr, Fe and Co too low in energy beside many of their compounds, so one that has been made can seem unstable, most of all where that element is among its competing phases. In our tests, the formation energies of CoSb, Co₂P, Zr₂Co, HfCo₂, FeGe, FeSi and Cr₃Si lay about 0.1 to 0.2 eV per atom above measured ones, but those of Pt's alloys with Cr or Fe (CrPt₃, FePt, FePt₃ and Fe₃Pt) lay about as far below.", "r²SCAN can give a metal moments that are too large, or that the real one lacks, and can choose the wrong order."], "structure": {"cell": {"a": 4.166, "b": 8.805, "c": 11.585}, "sites": [["Sc", "2a", 0, 0, 0], ["Sc", "4i", 0, 0, 0.3], ["Co", "2d", 0.5, 0, 0.5], ["Co", "4h", 0, 0.1543, 0.5], ["Zn", "8l", 0, 0.2833, 0.1282], ["Zn", "8l", 0, 0.3607, 0.351]], "relaxed_in": "r²SCAN", "before_relaxation": {"source": "a calculated one from the Alexandria database", "space_group": "Immm", "cell": {"a": 4.21, "b": 9.082, "c": 11.343}, "sites": [["Sc", "2a", 0, 0, 0], ["Sc", "4i", 0, 0, 0.3031], ["Co", "2d", 0.5, 0, 0.5], ["Co", "4h", 0, 0.1469, 0.5], ["Zn", "8l", 0, 0.2835, 0.1264], ["Zn", "8l", 0, 0.3622, 0.3574]]}}, "values": {"formation_energy_eV_per_atom": -0.25, "energy_above_hull_meV_per_atom": 44, "cohesive_energy_eV_per_atom": 2.97, "band_gap_eV": 0.0, "states_at_fermi_level_per_eV_per_atom": 0.5, "unenhanced_sommerfeld_coefficient_mJ_per_K2_per_mol_of_atoms": 1.17, "density_g_per_cm3": 6.52, "volume_Å3_per_atom": 15.18, "magnetic_order": "ferromagnetic", "kind_of_order_is_decided_in_this_method": true, "net_moment_μB_per_formula_unit": 4.52, "dimensions_of_bonding": 3, "is_polar": false, "nearest_neighbours_Å": {"Co–Zn": 2.42, "Zn–Zn": 2.45, "Co–Co": 2.49, "Sc–Co": 2.69, "Sc–Zn": 2.9}, "neighbours": {"Sc1": "12 Zn (4 at 2.90 and 8 at 2.97 Å) and 2 Sc at 3.48 Å", "Sc2": "4 Co (2 at 2.69 and 2 at 3.12 Å), 12 Zn at 2.95 to 3.23 Å and 1 Sc at 3.48 Å", "Co1": "4 Zn at 2.42 Å, 4 Co at 2.49 Å and 4 Sc at 3.12 Å", "Co2": "3 Co (2 at 2.49 and 1 at 2.72 Å), 6 Zn (2 at 2.51 and 4 at 2.62 Å) and 2 Sc at 2.69 Å", "Zn1": "3 Co (1 at 2.42 and 2 at 2.62 Å), 4 Zn (2 at 2.45, 1 at 2.67 and 1 at 2.97 Å) and 4 Sc (1 at 2.90, 2 at 2.95 and 1 at 3.19 Å)", "Zn2": "4 Zn (3 at 2.45 and 1 at 2.67 Å), 1 Co at 2.51 Å and 5 Sc (2 at 2.97, 2 at 2.98 and 1 at 3.23 Å)"}, "lowest_mixture_of_other_formulas": [{"formula": "ScZn3", "space_group": "Pnma", "share_of_atoms": 0.75, "formation_energy_eV_per_atom": -0.359, "structure_is_by_analogy": true}, {"formula": "Co", "share_of_atoms": 0.143}, {"formula": "Sc3Co8Zn", "space_group": "R3m", "share_of_atoms": 0.107, "formation_energy_eV_per_atom": -0.224, "structure_is_from": "OQMD"}], "energy_above_that_mixture_meV_per_atom": 44}, "run_times": {"relaxation_and_ground_state": ["The learned potential PET-OMat, first guess at the structure, which DFT may not use (14 atoms): 11 s on 4 vCPUs (AMD EPYC).", "r²SCAN single point, 6 runs (14 atoms): from 12 s (144 k-points, light settings) to 2.0 min (144 k-points, spin-polarised, light settings) on 4 vCPUs (AMD EPYC), summing to 3.7 min.", "r²SCAN single point, 16 runs (spin-polarised): from 10 s (14 atoms, 192 k-points, light settings) to 1.7 min (28 atoms, 245 k-points) on 16 vCPUs, summing to 10 min.", "r²SCAN relaxation, 3 runs (spin-polarised): from 30 s (14 atoms, 192 k-points, 7 steps) to 82 s (28 atoms, 100 k-points, 6 steps) on 16 vCPUs (AMD EPYC), summing to 2.8 min.", "r²SCAN single point (28 atoms, 192 k-points, spin-polarised): 7.6 min on 16 vCPUs (AMD EPYC).", "r²SCAN relaxation (28 atoms, 192 k-points, spin-polarised, 6 steps): 13 min on 32 vCPUs (AMD EPYC).", "r²SCAN single point with band energies (14 atoms, 432 k-points, bands at 193 k-points, spin-polarised): 45 s on 16 vCPUs (AMD EPYC).", "Together these used 13 vCPU-hours."]}}